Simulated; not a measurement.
{"formula": "PdTe2", "space_group": "P-3m1", "property": "one free layer's structure and bands, and the energy to peel it off the crystal", "method": {"name": "r²SCAN+rVV10, with HSE06 for the gap that is marked so", "program": "dft", "known_error": "In our tests its exfoliation energies lay within the wide scatter of measurements for three crystals and 35% under the one measurement for a fourth, the gaps of 11 monolayers were on average a fifth narrower than tunnelling spectra give on a substrate (which itself narrows them), and the ionisation energies of three dichalcogenides were within 0.15 eV of the usual values on a substrate, so that with the narrow gaps their affinities came out 0.4 to 0.6 eV too large, while wide-gap BN's ionisation energy was 1.5 eV too small. Those tests were all without HSE06."}, "notes": ["Energies are for each Å² that the layer has in the crystal.", "The layer's other figures leave out spin–orbit coupling.", "The shortest contact between the crystal's layers is Te–Te.", "The layer was relaxed with about 14 Å of vacuum between its images, keeping its symmetry, and wasn't tested for distortions or unstable vibrations. Its cell is converged to about 0.3% by its stress, with any steps made between relaxations in fixed cells.", "The space group and the ground state are the bulk crystal's, as are the sizes of the errors in the later notes, though their warnings about the method hold for the layer too."], "caution": "Some of these results are doubtful; see the notes after them.", "values": {"exfoliation_energy_meV_per_Å2": 39.0, "exfoliation_energy_meV_per_atom": 185, "layer_band_gap_eV": 0.24, "layer_gap_is_direct": false, "layer_least_direct_gap_eV": 0.8, "layer_valence_top_at": "Γ", "layer_conduction_bottom_at": "a point 0.7 of the way from Γ to K", "layer_band_gap_hse06_eV": 0.44, "layer_band_gap_with_spin_orbit_eV": 0.0, "layer_ionisation_energy_eV": 4.73, "layer_electron_affinity_eV": 4.49, "layer_magnetic_order": "none", "layer_thickness_between_outermost_nuclei_Å": 2.8, "layer_strain_when_freed_percent": -2.3, "layer_spacing_in_the_crystal_Å": 5.16, "shortest_contact_between_layers_Å": 3.36}, "structure": {"free_layer": {"layer_group_in_its_standard_setting": "p-3m1", "cell": {"a": 3.96, "b": 3.96, "gamma": 120.0}, "columns": ["element", "x", "y", "height_Å"], "atoms": [["Pd", 0.0, 0.0, 0.0], ["Te", 0.3333, 0.6667, -1.401], ["Te", 0.6667, 0.3333, 1.401]], "relaxed_in": "r²SCAN+rVV10"}, "bulk_crystal": {"cell": {"a": 4.052, "c": 5.162}, "sites": [["Pd", "1a", 0, 0, 0], ["Te", "2d", "1/3", "2/3", 0.2658]], "relaxed_in": "r²SCAN+rVV10", "starting_structure": "a measured one from the Crystallography Open Database"}}, "ground_state": {"method": "r²SCAN+rVV10", "program": "dft", "energy_above_hull_meV_per_atom": 0, "magnetic_order": "none"}, "notes_on_the_results": {"notes": ["Where the edges lie is less sure than the gap, since other valleys may come close.", "In HSE06, by the DFT code, at the same positions and without spin–orbit coupling, the layer's gap is 0.44 eV, indirect by 0.57 eV. The crystal's gap in HSE06 is zero.", "In the DFT code's r²SCAN+rVV10, the layer's gap is none, or under 0.05 eV, with spin–orbit coupling and 0.24 eV without. The coupling may have inverted the bands, which wasn't tested."]}, "run_times": {"this_property": ["r²SCAN+rVV10 single point, 9 runs (3 atoms): from 7 s (64 k-points, cell with vacuum) to 51 s (2,548 k-points) on 4 vCPUs, summing to 3.9 min.", "r²SCAN+rVV10 single point (3 atoms, 2,548 k-points): 10 s on 16 vCPUs (AMD EPYC).", "r²SCAN+rVV10 relaxation in a fixed cell, 4 runs (3 atoms, 196 k-points, cell with vacuum): from 20 s (3 steps) to 28 s (4 steps) on 4 vCPUs, summing to 89 s.", "r²SCAN+rVV10 single point with band energies, 6 runs (3 atoms, 64 k-points, cell with vacuum): from 6 s (bands at 11 k-points) to 21 s (bands at 96 k-points) on 4 vCPUs, summing to 80 s.", "HSE06 single point with band energies, 2 runs (3 atoms): 31 s (243 k-points, bands at 8 k-points) and 41 s (98 k-points, bands at 3 k-points, cell with vacuum) on 16 vCPUs.", "HSE06 single point, 2 runs (3 atoms): 12 s (243 k-points) and 29 s (98 k-points, cell with vacuum) on 16 vCPUs.", "r²SCAN+rVV10+SOC single point with band energies (3 atoms, 98 k-points, bands at 12 k-points, cell with vacuum): 56 s on 4 vCPUs (Intel Xeon).", "Together these used 63 vCPU-minutes."]}}